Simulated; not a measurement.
{"material": "amorphous C₄₂B₃₃H₂₅ at 2.004 g/cm³", "family": "covalent amorphous films", "design": {"base": "C", "second": "H", "second_percent": 25, "third": "B", "third_percent": 33, "fourth": null, "fourth_percent": 0, "packing": 79}, "nominal_atomic_percent": {"B": 33.0, "C": 42.0, "H": 25.0}, "method": "One cell of this glass, which learned potentials quenched from the melt and DFT then relaxed. One cell's values scatter about the glass's. Springs hindered gas molecules from forming while it was hot, and where there is Si they also hinder any O from bonding to C or H. The density is an input. So fast a quench leaves far more dangling bonds than a real film has, and the composition may really crystallise or unmix. VASP then calculated the cells in r²SCAN+rVV10 at one k-point, without spin. A cell counts as relaxed if no force is over 0.15 eV/Å. A learned potential proposes how the ions follow a strain or a field, and directions in which it slides are pinned. That can leave one cell's modulus a fifth too high. The moduli are Voigt's averages, an upper bound. Neighbours are counted within 0.4 Å of the sum of their covalent radii but not across four-membered rings, and their means are over the atoms other than hydrogen. The mean bond length averages each kind of bond's median, and leaves out bonds to hydrogen. The formation energy is from the elements' crystals and molecules, whose runs had their own cutoff and k-meshes, with no correction. The electrons' responses are plain r²SCAN's. The spectrum is of independent electrons on a finer mesh, with the empty bands raised by HSE06's shift. The index is at 633 nm, from ε∞ in a finite field, with that spectrum's dispersion. A defect's absorption can pull a cell's index below √ε∞.", "check_against_measurements": {"summary": "Against measurements on deposited films, at their measured densities, this method's mean error, and its root-mean-square error in a change, were: Young's modulus 15% high and 31% (9 cases, and 4 with no value); index 31% high and 76% (10 cases, and 7 with no value); dielectric constant κ 4% low and 23% (13 cases, and 1 with no value). Over amorphous materials of all sorts, they were 1% high and 2% for 50 bond lengths, and 1% high and 13% for 53 coordination numbers. The index did no better than predicting no change. No formation energy or thermal conductivity was compared.", "properties": {"Young's modulus": {"bar": "missed, with an error in a change of 31%, against a bar of 22% and 143% for predicting no change", "least_change_taken_as_resolved": "37%"}, "dielectric constant κ": {"bar": "missed, with an error in a change of 23%, against a bar of 15% and 40% for predicting no change", "least_change_taken_as_resolved": "27%"}, "mean bond length": {"bar": "missed, with an error in a change of 2.7% among films, against a bar of 2% and 22% for predicting no change", "least_change_taken_as_resolved": "4%"}, "mean coordination number": {"bar": "missed, with an error in a change of 13% (15% among films), against a bar of 10% and 69% for predicting no change", "least_change_taken_as_resolved": "17%"}}, "failed": {"refractive index": "an error in a change of 76%, against a bar of 3.5% and 18% for predicting no change"}}, "atoms_in_the_cell": {"B": 40, "C": 50, "H": 30}, "density_g_per_cm3": 2.004, "youngs_modulus_gpa": 203.026, "mean_coordination": 3.956, "mean_bond_length_angstrom": 1.614, "formation_energy_ev_per_atom": 0.236, "pressure_gpa": 1.439, "bulk_modulus_gpa": 131.497, "shear_modulus_gpa": 81.689, "hse06_gap_between_levels_at_gamma_ev": 0.565, "failures": ["It gave no response to a field. Its ε∞ was very uneven or far too large, as a level in the gap can make it, and is left out."], "structure_from_the_learned_potential": {"cubic_cell_side_angstrom": 9.586, "positions_angstrom": {"B": [[7.023, 4.075, 5.442], [0.156, 8.004, 1.336], [9.025, 7.224, 2.819], [0.914, 6.551, 2.454], [3.955, 1.66, 5.247], [4.592, 9.057, 6.173], [5.452, 5.168, 3.22], [2.743, 4.702, 3.187], [6.589, 9.256, 8.362], [0.368, 6.735, 6.668], [0.337, 4.083, 2.342], [2.241, 9.219, 5.118], [8.232, 4.733, 4.21], [4.714, 3.129, 3.107], [7.324, 3.36, 2.025], [0.098, 0.758, 3.002], [7.845, 1.973, 9.091], [0.294, 2.778, 9.421], [0.382, 4.176, 8.412], [1.605, 8.294, 0.288], [0.184, 6.144, 4.052], [6.528, 1.885, 0.88], [2.492, 3.411, 1.335], [8.647, 7.272, 8.561], [4.758, 8.87, 8.987], [9.373, 2.75, 3.653], [8.246, 7.688, 5.359], [7.271, 6.58, 6.421], [2.274, 2.034, 3.417], [7.809, 6.422, 4.274], [7.926, 0.416, 1.858], [0.372, 0.685, 0.226], [4.175, 5.177, 0.666], [8.504, 5.053, 8.5], [9.134, 4.696, 6.97], [2.553, 3.975, 8.344], [6.289, 1.227, 3.739], [6.395, 7.094, 0.155], [6.45, 7.699, 7.436], [1.517, 6.826, 8.96]], "C": [[8.039, 9.044, 4.636], [1.962, 7.526, 1.709], [2.535, 6.946, 0.461], [0.075, 1.31, 5.77], [5.795, 3.837, 2.257], [1.686, 6.481, 7.445], [2.867, 0.898, 4.336], [3.046, 0.847, 0.435], [3.947, 6.668, 0.167], [6.11, 2.85, 5.337], [5.321, 8.696, 7.544], [9.477, 2.774, 5.221], [9.31, 0.001, 1.592], [6.607, 1.149, 8.797], [3.982, 5.626, 3.6], [7.513, 3.197, 0.452], [3.127, 4.177, 0.19], [1.853, 0.183, 9.481], [4.985, 7.727, 0.468], [1.567, 4.915, 7.445], [7.848, 7.87, 3.533], [5.528, 8.841, 4.872], [5.529, 4.998, 1.478], [0.946, 2.932, 1.36], [3.161, 3.193, 2.806], [6.817, 1.198, 2.282], [4.278, 0.659, 9.5], [9.374, 0.206, 4.545], [5.336, 1.667, 9.4], [7.225, 4.537, 9.297], [1.223, 5.162, 3.103], [8.581, 6.191, 7.314], [6.708, 5.616, 0.73], [7.287, 7.907, 8.783], [3.19, 8.296, 5.897], [3.008, 2.751, 7.468], [9.232, 0.793, 7.21], [9.262, 1.464, 8.664], [2.899, 6.906, 6.566], [3.402, 2.826, 6.192], [6.615, 5.363, 4.314], [0.235, 7.459, 9.452], [0.226, 7.329, 5.236], [5.216, 2.312, 4.374], [0.845, 8.641, 4.692], [6.755, 0.184, 4.816], [8.621, 3.954, 5.695], [0.858, 2.077, 2.702], [8.509, 3.833, 2.963], [6.318, 5.46, 5.803]], "H": [[0.915, 3.167, 5.345], [1.165, 1.255, 5.837], [6.833, 0.664, 5.79], [6.123, 2.325, 6.296], [2.792, 6.228, 5.722], [1.968, 0.177, 8.393], [4.394, 0.822, 6.178], [1.688, 4.512, 6.436], [6.928, 8.038, 2.985], [3.834, 6.604, 7.039], [3.992, 6.48, 8.677], [0.218, 9.45, 7.298], [3.108, 1.78, 7.932], [8.194, 0.466, 7.129], [3.402, 7.94, 4.854], [0.026, 5.149, 9.251], [4.993, 2.663, 9.111], [4.891, 8.092, 1.497], [7.547, 5.731, 1.443], [3.388, 3.813, 5.72], [6.443, 4.387, 8.533], [5.818, 7.792, 4.908], [3.432, 0.401, 3.517], [2.61, 8.119, 2.353], [3.821, 6.664, 3.291], [1.196, 8.407, 3.674], [4.941, 8.94, 3.953], [3.941, 5.684, 4.689], [5.278, 5.393, 6.096], [2.92, 1.636, 1.161]]}}, "structure_relaxed_by_dft": {"cubic_cell_side_angstrom": 9.586, "positions_angstrom": {"B": [[7.076, 4.028, 5.527], [0.11, 8.003, 1.338], [9.041, 7.249, 2.798], [0.967, 6.578, 2.526], [3.955, 1.656, 5.236], [4.58, 9.062, 6.176], [5.476, 5.095, 3.414], [2.788, 4.692, 3.161], [6.573, 9.227, 8.421], [0.37, 6.761, 6.673], [0.371, 4.078, 2.345], [2.228, 9.221, 5.102], [8.295, 4.761, 4.264], [4.731, 3.132, 3.123], [7.365, 3.526, 2.052], [0.098, 0.782, 2.998], [7.867, 1.939, 9.132], [0.442, 2.755, 9.376], [0.445, 4.175, 8.403], [1.597, 8.308, 0.274], [0.177, 6.166, 4.071], [6.615, 1.799, 0.859], [2.531, 3.385, 1.29], [8.652, 7.323, 8.566], [4.709, 8.871, 9.023], [9.398, 2.781, 3.659], [8.25, 7.694, 5.353], [7.272, 6.581, 6.468], [2.27, 2.016, 3.386], [7.756, 6.418, 4.359], [7.908, 0.384, 1.882], [0.382, 0.657, 0.227], [4.111, 5.16, 0.582], [8.545, 5.017, 8.519], [9.19, 4.727, 6.953], [2.487, 3.932, 8.291], [6.293, 1.248, 3.741], [6.325, 7.07, 0.079], [6.377, 7.63, 7.451], [1.497, 6.835, 8.965]], "C": [[8.043, 9.047, 4.643], [1.94, 7.566, 1.742], [2.489, 6.958, 0.473], [0.089, 1.316, 5.762], [5.832, 3.97, 2.276], [1.683, 6.489, 7.454], [2.873, 0.898, 4.32], [3.035, 0.893, 0.449], [3.89, 6.661, 0.159], [6.151, 2.844, 5.386], [5.281, 8.673, 7.583], [9.508, 2.769, 5.222], [9.318, 0.016, 1.598], [6.645, 1.122, 8.865], [4.015, 5.656, 3.569], [7.44, 3.182, 0.511], [3.128, 4.122, 0.113], [1.88, 0.21, 9.468], [4.941, 7.713, 0.482], [1.561, 4.934, 7.409], [7.843, 7.827, 3.542], [5.532, 8.84, 4.904], [5.467, 4.886, 1.28], [0.959, 2.963, 1.32], [3.196, 3.173, 2.783], [6.76, 1.122, 2.287], [4.291, 0.738, 9.51], [9.384, 0.222, 4.538], [5.338, 1.697, 9.347], [7.229, 4.462, 9.264], [1.26, 5.152, 3.092], [8.583, 6.18, 7.36], [6.624, 5.587, 0.615], [7.266, 7.896, 8.789], [3.176, 8.312, 5.914], [2.947, 2.72, 7.419], [9.225, 0.826, 7.19], [9.299, 1.498, 8.668], [2.878, 6.903, 6.543], [3.332, 2.806, 6.136], [6.62, 5.316, 4.408], [0.228, 7.586, 9.416], [0.215, 7.355, 5.254], [5.217, 2.364, 4.411], [0.852, 8.665, 4.682], [6.754, 0.192, 4.813], [8.657, 3.952, 5.719], [0.852, 2.127, 2.682], [8.524, 3.881, 2.979], [6.333, 5.397, 5.897]], "H": [[0.951, 3.168, 5.325], [1.178, 1.245, 5.843], [6.852, 0.656, 5.8], [6.182, 2.222, 6.289], [2.691, 6.251, 5.687], [1.995, 0.181, 8.373], [4.417, 0.845, 6.199], [1.694, 4.535, 6.392], [6.905, 8.027, 3.023], [3.825, 6.537, 6.956], [3.915, 6.537, 8.653], [0.17, 9.457, 7.297], [3.13, 1.761, 7.891], [8.171, 0.546, 7.119], [3.389, 7.969, 4.857], [0.038, 5.106, 9.301], [5.037, 2.706, 9.073], [4.903, 8.028, 1.538], [7.415, 5.737, 1.382], [3.236, 3.786, 5.643], [6.515, 4.251, 8.44], [5.835, 7.791, 4.931], [3.492, 0.399, 3.537], [2.608, 8.228, 2.301], [3.934, 6.616, 3.037], [1.164, 8.41, 3.658], [4.934, 8.909, 3.981], [3.887, 5.938, 4.617], [5.277, 5.343, 6.153], [2.936, 1.497, 1.342]]}}, "run_times": ["melt and quenches on learned NEPs in LAMMPS, and an anneal on PET-MAD-S 1.6, 6 runs (120 to 121 atoms): 5,623 to 7,642 s each on 4 vCPUs (AMD EPYC).", "r²SCAN+rVV10 relaxation in VASP, 6 runs (120 to 121 atoms): 528 to 1,225 s each on 16 vCPUs (AMD EPYC, Intel Xeon).", "r²SCAN response to a field in VASP, 4 runs (120 to 121 atoms): 700 to 1,074 s each on 16 vCPUs (AMD EPYC, Intel Xeon).", "r²SCAN+rVV10 force constants in VASP, 4 runs (120 to 121 atoms): 350 to 637 s each on 16 vCPUs (AMD EPYC, Intel Xeon).", "r²SCAN+rVV10 elastic constants in VASP, 6 runs (120 to 121 atoms): 564 to 1,360 s each on 16 vCPUs (AMD EPYC, Intel Xeon).", "HSE06 levels in VASP, 4 runs (120 to 121 atoms): 44 to 71 s each on 16 vCPUs (AMD EPYC, Intel Xeon).", "r²SCAN optical spectrum in VASP, 4 runs (120 to 121 atoms): 224 to 332 s each on 16 vCPUs (AMD EPYC, Intel Xeon)."]}